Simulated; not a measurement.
{"formula": "Y5Sb4Te", "space_group": "I4/m", "property": "relaxed structure and formation energy", "method": {"name": "r²SCAN+rVV10", "program": "dft"}, "notes": ["A learned potential took the relaxation's first steps, and DFT finished it. No distortion of lower symmetry was looked for, except any that an order of spins or orbitals brings, so the crystal may be unstable against one.", "The values with spin–orbit coupling rest on a further run, with no atom moved. All the others leave it out.", "The hull is built from a list of measured and predicted phases of these elements, in the same method. Most of those were relaxed by a learned potential and then loosely by DFT, which in a few left the potential's cell as it was.", "In our tests the cohesive energies of 22 transition metals missed by 0.4 eV per atom on average, and a compound carries its elements' errors in proportion.", "The states at the Fermi level are averaged over about 0.1 eV.", "A label such as Y1 counts that element's sites, in the structure's order.", "The formation energy is relative to hcp Y (ferromagnetic in r²SCAN+rVV10, unlike the real metal; the moments lower that metal by about 40 meV per Y atom), rhombohedral Sb and trigonal Te."], "values": {"formation_energy_eV_per_atom": -1.477, "energy_above_hull_meV_per_atom": 0, "cohesive_energy_eV_per_atom": 5.02, "band_gap_eV": 0.0, "states_at_fermi_level_per_eV_per_atom": 0.21, "unenhanced_sommerfeld_coefficient_mJ_per_K2_per_mol_of_atoms": 0.51, "density_g_per_cm3": 5.98, "volume_Å3_per_atom": 29.43, "magnetic_order": "none", "formation_energy_with_spin_orbit_eV_per_atom": -1.477, "band_gap_with_spin_orbit_eV": 0.0, "states_at_fermi_level_with_spin_orbit_per_eV_per_atom": 0.22, "dimensions_of_bonding": 3, "is_polar": false, "nearest_neighbours_Å": {"Y–Sb": 3.05, "Y–Te": 3.09}, "neighbours": {"Y1": "4 Sb at 3.08 Å and 2 Te at 3.09 Å", "Y2": "5 Sb at 3.05 to 3.10 Å and 1 Te at 3.15 Å", "Sb": "6 Y at 3.05 to 3.10 Å [octahedron]", "Te": "6 Y (2 at 3.09 and 4 at 3.15 Å) [TeY₆ octahedron]"}, "lowest_mixture_of_other_formulas": [{"formula": "Y6Sb5Te", "space_group": "C2/m", "share_of_atoms": 0.8, "formation_energy_eV_per_atom": -1.47, "structure_is_from": "Alexandria"}, {"formula": "Y3Sb2Te", "space_group": "Immm", "share_of_atoms": 0.2, "formation_energy_eV_per_atom": -1.506, "structure_is_from": "OQMD"}], "energy_above_that_mixture_meV_per_atom": 0}, "structure": {"cell": {"a": 9.766, "c": 6.171}, "sites": [["Y", "2a", 0, 0, 0], ["Y", "8h", 0.194, 0.3985, 0], ["Sb", "8h", 0.1018, 0.7017, 0], ["Te", "2b", 0, 0, 0.5]], "relaxed_in": "r²SCAN+rVV10", "before_relaxation": {"source": "a guess, made by putting other elements into another crystal's structure, and relaxing or resizing it with learned potentials", "space_group": "I4/m", "cell": {"a": 9.807, "c": 6.196}, "sites": [["Y", "2a", 0, 0, 0], ["Y", "8h", 0.1924, 0.3983, 0], ["Sb", "8h", 0.1028, 0.7024, 0], ["Te", "2b", 0, 0, 0.5]]}}, "notes_on_the_results": {"notes": ["Another structure of this formula, one from Alexandria in space group Immm, lies 3 meV per atom above the crystal, which counts as a tie, and has nearly the same volume.", "The relaxed crystal is itself among the listed phases, one built by analogy with a form of Y₅Bi₄Te.", "No lower state came from starting with parallel spins."], "on_the_method": {"known_error": "On compounds with a large volume per atom in our tests, it missed measured formation enthalpies by 0.06 eV per atom and volumes by 1.7% on average. Its competing phases and elements may have used any of our builds. Put on one zero, their energies agreed within 0.13 meV per atom in nine of ten, but about one magnetic run in fifty ended in another state."}}, "run_times": {"relaxation_and_ground_state": ["The learned potential PET-MAD, first guess at the structure, which DFT may not use (10 atoms): 16 s on 4 vCPUs (AMD EPYC).", "r²SCAN+rVV10 single point, 2 runs (10 atoms): 11 s (32 k-points, spin-polarised) and 11 s (108 k-points, light settings) on 4 vCPUs (AMD EPYC).", "r²SCAN+rVV10 single point, 3 runs (10 atoms): from 5 s (108 k-points, spin-polarised, light settings) to 8 s (320 k-points) on 16 vCPUs (AMD EPYC), summing to 20 s.", "r²SCAN+rVV10 relaxation (10 atoms, 160 k-points, 4 steps): 10 s on 16 vCPUs (AMD EPYC).", "r²SCAN+rVV10 single point with band energies (10 atoms, 160 k-points, bands at 112 k-points): 12 s on 16 vCPUs (AMD EPYC).", "r²SCAN+rVV10 single point with density of states (10 atoms, 81 k-points, 648-point k-mesh for the density of states): 9 s on 16 vCPUs (AMD EPYC).", "r²SCAN+rVV10+SOC single point with density of states (10 atoms, 81 k-points, 648-point k-mesh for the density of states): 29 s on 16 vCPUs (AMD EPYC).", "Together these used 24 vCPU-minutes."]}}